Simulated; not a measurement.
{"formula": "K3NpO4(OH)2·2H2O", "space_group": "P2_1/c", "property": "infrared spectrum", "method": {"name": "r²SCAN, from the harmonic vibrations at Γ and the Born charges", "program": "dft", "known_error": "In our tests of r²SCAN on 200 measured infrared and Raman lines of 41 crystals, half of the frequencies were within 1.6% and nine in ten within 7%, soft ones worst, but no intensity was compared with a measurement."}, "notes": ["By symmetry, the optical modes are 24Ag + 24Bg, seen in Raman spectra alone; and 29Au + 28Bu, seen in infrared spectra alone.", "Only a few kinds of bond are examined in naming a mode's motion, so it may also stretch others.", "The lines are at their harmonic, transverse frequencies. Stability away from Γ wasn't calculated. Intensities are areas, averaged over directions and for a mole of the formula as it's written. A relative one has the largest as 100, and is null where symmetry forbids the line. Brackets give the direction of the field that is absorbed. Only the main shares of the kinetic energy are given.", "Harmonic stretches of bonds to H lie several per cent above the real ones.", "The values leave out spin–orbit coupling.", "The remaining notes are on the crystal's structure and ground state.", "Where empty 5f levels set the gap, that in r²SCAN can be far narrower than a hybrid functional's, and we haven't tested it against measurement.", "With spin–orbit coupling a gap in r²SCAN is usually too narrow, so it needn't be nearer the real one than the gap without."], "structure": {"cell": {"a": 7.8, "b": 8.35, "c": 7.712, "beta": 119.4}, "sites": [["K", "2a", 0, 0, 0], ["K", "4e", 0.4133, 0.1943, 0.4595], ["Np", "2c", 0, 0, 0.5], ["O", "4e", 0.1347, 0.1954, 0.5793], ["O", "4e", 0.1714, 0.5657, 0.903], ["O", "4e", 0.224, 0.6048, 0.3206], ["O", "4e", 0.4467, 0.5025, 0.6879], ["H", "4e", 0.1916, 0.7155, 0.3328], ["H", "4e", 0.3634, 0.5406, 0.5479], ["H", "4e", 0.4306, 0.5378, 0.3032]], "relaxed_in": "r²SCAN", "starting_structure": "a calculated one from the Materials Project"}, "values": {"infrared_active_lines": 57, "strongest_line_cm-1": 3012, "its_intensity_km_per_mol": 4185, "total_intensity_km_per_mol": 15099, "highest_polar_longitudinal_frequency_cm-1": 3557, "lines": [{"frequency_cm-1": 47, "symmetry": "Au (∥ b)", "relative_intensity": 0, "raman_active": false, "kinetic_energy": "Np 55%, O 30%"}, {"frequency_cm-1": 52, "symmetry": "Au (∥ b)", "relative_intensity": 0, "raman_active": false, "kinetic_energy": "Np 60%, O 24%"}, {"frequency_cm-1": 67, "symmetry": "Bu (⊥ b)", "relative_intensity": 0, "raman_active": false, "kinetic_energy": "Np 69%, O 19%"}, {"frequency_cm-1": 82, "symmetry": "Au (∥ b)", "relative_intensity": 0, "raman_active": false, "kinetic_energy": "K 65%, Np 18%, O 16%"}, {"frequency_cm-1": 85, "symmetry": "Ag", "relative_intensity": null, "raman_active": true, "kinetic_energy": "K 66%, O 33%"}, {"frequency_cm-1": 87, "symmetry": "Bu (⊥ b)", "relative_intensity": 0, "raman_active": false, "kinetic_energy": "K 87%"}, {"frequency_cm-1": 95, "symmetry": "Au (∥ b)", "relative_intensity": 0, "raman_active": false, "kinetic_energy": "K 87%"}, {"frequency_cm-1": 95, "symmetry": "Bu (⊥ b)", "relative_intensity": 0, "raman_active": false, "kinetic_energy": "K 71%, O 18%"}, {"frequency_cm-1": 107, "symmetry": "Bu (⊥ b)", "relative_intensity": 1, "raman_active": false, "kinetic_energy": "K 79%, Np 16%"}, {"frequency_cm-1": 109, "symmetry": "Bg", "relative_intensity": null, "raman_active": true, "kinetic_energy": "K 94%"}, {"frequency_cm-1": 109, "symmetry": "Au (∥ b)", "relative_intensity": 0, "raman_active": false, "kinetic_energy": "K 59%, O 25%"}, {"frequency_cm-1": 109, "symmetry": "Ag", "relative_intensity": null, "raman_active": true, "kinetic_energy": "K 87%"}, {"frequency_cm-1": 120, "symmetry": "Bg", "relative_intensity": null, "raman_active": true, "kinetic_energy": "K 51%, O 46%"}, {"frequency_cm-1": 121, "symmetry": "Ag", "relative_intensity": null, "raman_active": true, "kinetic_energy": "O 93%"}, {"frequency_cm-1": 126, "symmetry": "Ag", "relative_intensity": null, "raman_active": true, "kinetic_energy": "K 55%, O 43%"}, {"frequency_cm-1": 127, "symmetry": "Au (∥ b)", "relative_intensity": 0, "raman_active": false, "kinetic_energy": "K 81%"}, {"frequency_cm-1": 130, "symmetry": "Bg", "relative_intensity": null, "raman_active": true, "kinetic_energy": "O 71%, K 28%"}, {"frequency_cm-1": 131, "symmetry": "Bu (⊥ b)", "relative_intensity": 1, "raman_active": false, "kinetic_energy": "K 74%, O 20%"}, {"frequency_cm-1": 136, "symmetry": "Au (∥ b)", "relative_intensity": 0, "raman_active": false, "kinetic_energy": "O 51%, K 40%"}, {"frequency_cm-1": 138, "symmetry": "Bu (⊥ b)", "relative_intensity": 0, "raman_active": false, "kinetic_energy": "O 63%, K 24%", "motion": "shifts H₂O groups"}, {"frequency_cm-1": 139, "symmetry": "Au (∥ b)", "relative_intensity": 1, "raman_active": false, "kinetic_energy": "K 68%, O 26%"}, {"frequency_cm-1": 141, "symmetry": "Bg", "relative_intensity": null, "raman_active": true, "kinetic_energy": "O 89%"}, {"frequency_cm-1": 143, "symmetry": "Ag", "relative_intensity": null, "raman_active": true, "kinetic_energy": "K 59%, O 40%"}, {"frequency_cm-1": 144, "symmetry": "Bu (⊥ b)", "relative_intensity": 1, "raman_active": false, "kinetic_energy": "K 73%, O 20%"}, {"frequency_cm-1": 150, "symmetry": "Ag", "relative_intensity": null, "raman_active": true, "kinetic_energy": "O 87%"}, {"frequency_cm-1": 151, "symmetry": "Bu (⊥ b)", "relative_intensity": 0, "raman_active": false, "kinetic_energy": "K 75%, O 17%"}, {"frequency_cm-1": 153, "symmetry": "Bg", "relative_intensity": null, "raman_active": true, "kinetic_energy": "K 65%, O 35%"}, {"frequency_cm-1": 154, "symmetry": "Au (∥ b)", "relative_intensity": 1, "raman_active": false, "kinetic_energy": "K 64%, O 29%"}, {"frequency_cm-1": 157, "symmetry": "Bg", "relative_intensity": null, "raman_active": true, "kinetic_energy": "O 75%, K 23%"}, {"frequency_cm-1": 165, "symmetry": "Bu (⊥ b)", "relative_intensity": 1, "raman_active": false, "kinetic_energy": "O 70%, K 17%"}, {"frequency_cm-1": 166, "symmetry": "Au (∥ b)", "relative_intensity": 0, "raman_active": false, "kinetic_energy": "O 62%, K 25%"}, {"frequency_cm-1": 170, "symmetry": "Bg", "relative_intensity": null, "raman_active": true, "kinetic_energy": "O 71%, K 27%"}, {"frequency_cm-1": 179, "symmetry": "Bu (⊥ b)", "relative_intensity": 2, "raman_active": false, "kinetic_energy": "O 70%, K 23%"}, {"frequency_cm-1": 180, "symmetry": "Ag", "relative_intensity": null, "raman_active": true, "kinetic_energy": "O 89%"}, {"frequency_cm-1": 184, "symmetry": "Au (∥ b)", "relative_intensity": 0, "raman_active": false, "kinetic_energy": "O 61%, K 35%"}, {"frequency_cm-1": 189, "symmetry": "Ag", "relative_intensity": null, "raman_active": true, "kinetic_energy": "O 92%", "motion": "shifts H₂O groups"}, {"frequency_cm-1": 193, "symmetry": "Bg", "relative_intensity": null, "raman_active": true, "kinetic_energy": "O 93%", "motion": "shifts H₂O groups"}, {"frequency_cm-1": 213, "symmetry": "Au (∥ b)", "relative_intensity": 0, "raman_active": false, "kinetic_energy": "O 88%"}, {"frequency_cm-1": 215, "symmetry": "Bu (⊥ b)", "relative_intensity": 0, "raman_active": false, "kinetic_energy": "O 88%"}, {"frequency_cm-1": 218, "symmetry": "Bg", "relative_intensity": null, "raman_active": true, "kinetic_energy": "O 95%"}, {"frequency_cm-1": 220, "symmetry": "Ag", "relative_intensity": null, "raman_active": true, "kinetic_energy": "O 90%"}, {"frequency_cm-1": 251, "symmetry": "Bu (⊥ b)", "relative_intensity": 0, "raman_active": false, "kinetic_energy": "O 90%"}, {"frequency_cm-1": 255, "symmetry": "Au (∥ b)", "relative_intensity": 0, "raman_active": false, "kinetic_energy": "O 88%"}, {"frequency_cm-1": 266, "symmetry": "Bg", "relative_intensity": null, "raman_active": true, "kinetic_energy": "O 95%"}, {"frequency_cm-1": 267, "symmetry": "Bu (⊥ b)", "relative_intensity": 3, "raman_active": false, "kinetic_energy": "O 93%"}, {"frequency_cm-1": 273, "symmetry": "Ag", "relative_intensity": null, "raman_active": true, "kinetic_energy": "O 96%"}, {"frequency_cm-1": 288, "symmetry": "Au (∥ b)", "relative_intensity": 0, "raman_active": false, "kinetic_energy": "O 90%"}, {"frequency_cm-1": 300, "symmetry": "Ag", "relative_intensity": null, "raman_active": true, "kinetic_energy": "O 93%", "motion": "shifts OH groups"}, {"frequency_cm-1": 300, "symmetry": "Bu (⊥ b)", "relative_intensity": 3, "raman_active": false, "kinetic_energy": "O 82%, Np 17%"}, {"frequency_cm-1": 305, "symmetry": "Bg", "relative_intensity": null, "raman_active": true, "kinetic_energy": "O 93%", "motion": "shifts OH groups"}, {"frequency_cm-1": 309, "symmetry": "Au (∥ b)", "relative_intensity": 2, "raman_active": false, "kinetic_energy": "O 80%"}, {"frequency_cm-1": 322, "symmetry": "Au (∥ b)", "relative_intensity": 0, "raman_active": false, "kinetic_energy": "O 91%"}, {"frequency_cm-1": 329, "symmetry": "Bu (⊥ b)", "relative_intensity": 1, "raman_active": false, "kinetic_energy": "O 91%"}, {"frequency_cm-1": 339, "symmetry": "Au (∥ b)", "relative_intensity": 0, "raman_active": false, "kinetic_energy": "O 91%"}, {"frequency_cm-1": 343, "symmetry": "Bu (⊥ b)", "relative_intensity": 4, "raman_active": false, "kinetic_energy": "O 93%"}, {"frequency_cm-1": 354, "symmetry": "Ag", "relative_intensity": null, "raman_active": true, "kinetic_energy": "O 99%"}, {"frequency_cm-1": 354, "symmetry": "Bg", "relative_intensity": null, "raman_active": true, "kinetic_energy": "O 98%"}, {"frequency_cm-1": 363, "symmetry": "Au (∥ b)", "relative_intensity": 0, "raman_active": false, "kinetic_energy": "O 89%", "motion": "shifts OH groups"}, {"frequency_cm-1": 366, "symmetry": "Bu (⊥ b)", "relative_intensity": 7, "raman_active": false, "kinetic_energy": "O 87%", "motion": "shifts OH groups"}, {"frequency_cm-1": 375, "symmetry": "Ag", "relative_intensity": null, "raman_active": true, "kinetic_energy": "O 95%", "motion": "shifts OH groups"}, {"frequency_cm-1": 381, "symmetry": "Bg", "relative_intensity": null, "raman_active": true, "kinetic_energy": "O 93%", "motion": "shifts OH groups"}, {"frequency_cm-1": 523, "symmetry": "Ag", "relative_intensity": null, "raman_active": true, "kinetic_energy": "O 98%", "motion": "stretches Np–O"}, {"frequency_cm-1": 545, "symmetry": "Bg", "relative_intensity": null, "raman_active": true, "kinetic_energy": "O 95%", "motion": "stretches Np–O"}, {"frequency_cm-1": 667, "symmetry": "Bu (⊥ b)", "relative_intensity": 20, "raman_active": false, "kinetic_energy": "O 76%", "motion": "stretches Np–O"}, {"frequency_cm-1": 670, "symmetry": "Au (∥ b)", "relative_intensity": 3, "raman_active": false, "kinetic_energy": "O 83%", "motion": "stretches Np–O"}, {"frequency_cm-1": 698, "symmetry": "Ag", "relative_intensity": null, "raman_active": true, "kinetic_energy": "H 97%", "motion": "turns OH groups"}, {"frequency_cm-1": 712, "symmetry": "Bg", "relative_intensity": null, "raman_active": true, "kinetic_energy": "H 93%"}, {"frequency_cm-1": 714, "symmetry": "Au (∥ b)", "relative_intensity": 6, "raman_active": false, "kinetic_energy": "H 57%, O 38%"}, {"frequency_cm-1": 717, "symmetry": "Bu (⊥ b)", "relative_intensity": 9, "raman_active": false, "kinetic_energy": "H 70%, O 27%", "motion": "turns OH groups"}, {"frequency_cm-1": 735, "symmetry": "Au (∥ b)", "relative_intensity": 12, "raman_active": false, "kinetic_energy": "O 51%, H 41%", "motion": "stretches Np–O"}, {"frequency_cm-1": 736, "symmetry": "Bu (⊥ b)", "relative_intensity": 4, "raman_active": false, "kinetic_energy": "O 58%, H 34%", "motion": "stretches Np–O"}, {"frequency_cm-1": 745, "symmetry": "Ag", "relative_intensity": null, "raman_active": true, "kinetic_energy": "O 99%", "motion": "stretches Np–O"}, {"frequency_cm-1": 752, "symmetry": "Bg", "relative_intensity": null, "raman_active": true, "kinetic_energy": "O 98%", "motion": "stretches Np–O"}, {"frequency_cm-1": 786, "symmetry": "Ag", "relative_intensity": null, "raman_active": true, "kinetic_energy": "H 96%", "motion": "turns H₂O groups"}, {"frequency_cm-1": 802, "symmetry": "Bg", "relative_intensity": null, "raman_active": true, "kinetic_energy": "H 95%", "motion": "turns H₂O groups"}, {"frequency_cm-1": 805, "symmetry": "Au (∥ b)", "relative_intensity": 2, "raman_active": false, "kinetic_energy": "H 92%", "motion": "turns H₂O groups"}, {"frequency_cm-1": 808, "symmetry": "Bu (⊥ b)", "relative_intensity": 10, "raman_active": false, "kinetic_energy": "H 84%"}, {"frequency_cm-1": 848, "symmetry": "Ag", "relative_intensity": null, "raman_active": true, "kinetic_energy": "H 96%", "motion": "turns OH groups"}, {"frequency_cm-1": 858, "symmetry": "Bg", "relative_intensity": null, "raman_active": true, "kinetic_energy": "H 96%", "motion": "turns OH groups"}, {"frequency_cm-1": 871, "symmetry": "Ag", "relative_intensity": null, "raman_active": true, "kinetic_energy": "H 97%", "motion": "turns H₂O groups"}, {"frequency_cm-1": 878, "symmetry": "Bg", "relative_intensity": null, "raman_active": true, "kinetic_energy": "H 96%", "motion": "turns H₂O groups"}, {"frequency_cm-1": 894, "symmetry": "Au (∥ b)", "relative_intensity": 0, "raman_active": false, "kinetic_energy": "H 98%", "motion": "turns H₂O groups"}, {"frequency_cm-1": 899, "symmetry": "Bu (⊥ b)", "relative_intensity": 1, "raman_active": false, "kinetic_energy": "H 93%", "motion": "turns H₂O groups"}, {"frequency_cm-1": 900, "symmetry": "Au (∥ b)", "relative_intensity": 5, "raman_active": false, "kinetic_energy": "H 96%", "motion": "turns H₂O groups"}, {"frequency_cm-1": 905, "symmetry": "Bu (⊥ b)", "relative_intensity": 0, "raman_active": false, "kinetic_energy": "H 96%", "motion": "turns H₂O groups"}, {"frequency_cm-1": 1035, "symmetry": "Bg", "relative_intensity": null, "raman_active": true, "kinetic_energy": "H 96%", "motion": "turns H₂O groups"}, {"frequency_cm-1": 1037, "symmetry": "Ag", "relative_intensity": null, "raman_active": true, "kinetic_energy": "H 96%", "motion": "turns H₂O groups"}, {"frequency_cm-1": 1044, "symmetry": "Bu (⊥ b)", "relative_intensity": 2, "raman_active": false, "kinetic_energy": "H 96%", "motion": "turns H₂O groups"}, {"frequency_cm-1": 1051, "symmetry": "Au (∥ b)", "relative_intensity": 4, "raman_active": false, "kinetic_energy": "H 96%", "motion": "turns H₂O groups"}, {"frequency_cm-1": 1656, "symmetry": "Bu (⊥ b)", "relative_intensity": 4, "raman_active": false, "kinetic_energy": "H 94%", "motion": "bends H₂O groups"}, {"frequency_cm-1": 1658, "symmetry": "Au (∥ b)", "relative_intensity": 0, "raman_active": false, "kinetic_energy": "H 94%", "motion": "bends H₂O groups"}, {"frequency_cm-1": 1742, "symmetry": "Bg", "relative_intensity": null, "raman_active": true, "kinetic_energy": "H 95%", "motion": "bends H₂O groups"}, {"frequency_cm-1": 1744, "symmetry": "Ag", "relative_intensity": null, "raman_active": true, "kinetic_energy": "H 95%", "motion": "bends H₂O groups"}, {"frequency_cm-1": 2988, "symmetry": "Bg", "relative_intensity": null, "raman_active": true, "kinetic_energy": "H 93%", "motion": "stretches O–H"}, {"frequency_cm-1": 2993, "symmetry": "Ag", "relative_intensity": null, "raman_active": true, "kinetic_energy": "H 93%", "motion": "stretches O–H"}, {"frequency_cm-1": 3012, "symmetry": "Bu (⊥ b)", "relative_intensity": 100, "raman_active": false, "kinetic_energy": "H 94%", "motion": "stretches O–H"}, {"frequency_cm-1": 3018, "symmetry": "Au (∥ b)", "relative_intensity": 11, "raman_active": false, "kinetic_energy": "H 94%", "motion": "stretches O–H"}, {"frequency_cm-1": 3327, "symmetry": "Bg", "relative_intensity": null, "raman_active": true, "kinetic_energy": "H 94%", "motion": "stretches O–H"}, {"frequency_cm-1": 3331, "symmetry": "Ag", "relative_intensity": null, "raman_active": true, "kinetic_energy": "H 95%", "motion": "stretches O–H"}, {"frequency_cm-1": 3337, "symmetry": "Au (∥ b)", "relative_intensity": 10, "raman_active": false, "kinetic_energy": "H 94%", "motion": "stretches O–H"}, {"frequency_cm-1": 3340, "symmetry": "Bu (⊥ b)", "relative_intensity": 74, "raman_active": false, "kinetic_energy": "H 94%", "motion": "stretches O–H"}, {"frequency_cm-1": 3538, "symmetry": "Ag", "relative_intensity": null, "raman_active": true, "kinetic_energy": "H 94%", "motion": "stretches O–H"}, {"frequency_cm-1": 3540, "symmetry": "Au (∥ b)", "relative_intensity": 32, "raman_active": false, "kinetic_energy": "H 94%", "motion": "stretches O–H"}, {"frequency_cm-1": 3540, "symmetry": "Bu (⊥ b)", "relative_intensity": 15, "raman_active": false, "kinetic_energy": "H 94%", "motion": "stretches O–H"}, {"frequency_cm-1": 3559, "symmetry": "Bg", "relative_intensity": null, "raman_active": true, "kinetic_energy": "H 94%", "motion": "stretches O–H"}]}, "ground_state": {"method": "r²SCAN", "program": "dft", "energy_above_hull_meV_per_atom": 0, "magnetic_order": "none"}, "notes_on_the_results": {"notes": ["The Born charges, as means over directions and each element's atoms, are 1.25 for K, 4.35 for Np, −1.45 for O and 0.59 for H. A line's dipole needn't follow from the mean Born charges, since their principal values run from 0.91 to 1.46 for K, from 3.34 to 5.00 for Np, from −2.99 to −0.73 for O and from 0.18 to 1.59 for H."]}, "run_times": {"this_property": ["r²SCAN DFPT Γ-point phonons, permittivity and Born charges with their ground state (36 atoms, 32 k-points, 32-point k-mesh for the field's response in a reduced basis): 16 min on 16 vCPUs (AMD EPYC)."]}}